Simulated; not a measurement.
{"formula": "Rb2PbI2Br2", "space_group": "I4/mmm", "property": "refractive index and optical absorption", "method": {"name": "r²SCAN+rVV10 by independent particles, moved to HSE06's gap, without excitons, local fields, phonons or spin–orbit coupling", "program": "dft", "known_error": "In our tests on 54 crystals with direct gaps over 1.2 eV, it missed the refractive index measured below the gap by 3% on average, while Abbe numbers were about a quarter too high, and absorption near the edge was often only half the measured."}, "notes": ["If p, d or f levels of Pb and I form a band edge, spin–orbit coupling mixes them, which can shrink the spread between polarisations.", "The onsets share the error of HSE06's gap. In our tests on ten halides of Tl or Pb, HSE06 without spin–orbit coupling missed the measured gap by 0.3 eV on average, either way.", "If this is a halide perovskite, its gap with the coupling is far too narrow: in our tests by 0.5 eV with germanium, and in static cubic cells by 1.1 to 2.1 with tin and 1.5 with lead.", "Coordinates of k are in the reciprocal axes of the conventional cell.", "The remaining notes are on the crystal's structure and ground state.", "Without spin–orbit coupling, the gap in r²SCAN+rVV10 of a halide of Tl or Pb is typically about 10% too narrow.", "With spin–orbit coupling a gap in r²SCAN+rVV10 is usually too narrow, so it needn't be nearer the real one than the gap without."], "caution": "Some of these results are doubtful; see the notes after them.", "structure": {"cell": {"a": 5.818, "c": 18.37}, "sites": [["Rb", "4e", 0, 0, 0.3687], ["Pb", "2a", 0, 0, 0], ["I", "4e", 0, 0, 0.1731], ["Br", "4c", 0, 0.5, 0]], "relaxed_in": "r²SCAN+rVV10", "starting_structure": "a calculated one from the Alexandria database"}, "values": {"refractive_index_at_long_wavelengths": 1.97, "electronic_permittivity": 3.88, "refractive_index_at_589_nm": 2.11, "refractive_index_at_589_nm_by_polarisation": {"across c": 2.11, "along c": 2.09}, "birefringence_at_long_wavelengths": 0.022, "birefringence_at_589_nm": 0.021, "abbe_number": null, "onset_of_direct_absorption_at_1_per_μm_eV": 2.64, "onset_above_band_gap_eV": 0.0, "onset_of_direct_absorption_at_10_per_μm_eV": 3.54, "direct_absorption_at_589_nm_per_μm": 0, "efficiency_of_an_ideal_solar_cell_0.5_μm_thick_by_direct_absorption_percent": 9.8}, "ground_state": {"method": "r²SCAN+rVV10", "program": "dft", "energy_above_hull_meV_per_atom": 49, "magnetic_order": "none"}, "notes_on_the_results": {"notes": ["Every transition is moved up by 0.28 eV, which makes the least direct gap 2.63 eV, as in HSE06. That is also its band gap.", "The transition across r²SCAN+rVV10's least direct gap, at the zone-boundary point k = (0.5, 0.5, 0), is allowed: its Kane energy 2|p|²/m is 3.36 eV, as a mean over polarisations (5.0 across c and 0.00 along c). Another strong transition lies only 0.11 eV higher, and isn't counted.", "Some polarisation reaches 1 per μm at 2.63 eV, and at 3.49 eV all of them do, a spread of 0.85 eV. By axis, it is first reached at 2.63 eV across c and 3.49 eV along c.", "Up to 10 eV, the mean ε₂, smoothed by 0.1 eV, has peaks of 1.7 at 3.8 eV, 7.5 at 4.9 eV, 3.9 at 7.0 eV and 3.8 at 8.4 eV.", "The mean index rises by 0.1849 from 656 to 486 nm, for an Abbe number of 6.0, which doesn't count, since the crystal absorbs at or near those wavelengths.", "Sunlight (AM1.5G) offers 4.7 mA/cm² above the band gap of 2.63 eV, of which a film 500 nm thick on a mirror, with no reflection at its front, absorbs 4.6. With only the radiative loss of a perfect absorber with that gap, a film's efficiency would be 9.8%.", "Spin–orbit coupling, which is left out, narrows the least direct gap by 0.88 eV, and may move the onsets by as much. The absorption at 589 nm could then be much stronger. A solar cell's efficiency could be far from this one."]}, "run_times": {"this_property": ["HSE06 single point with band energies (7 atoms, 32 k-points, bands at 1 k-point): 8 s on 16 vCPUs (Intel Xeon).", "r²SCAN+rVV10 single point with independent-particle optics (7 atoms, 75 k-points, 92 bands, k·p interpolation between the k-points): 35 s on 4 vCPUs (Intel Xeon).", "r²SCAN+rVV10 single point with independent-particle optics (7 atoms, 75 k-points, 1 k-point for the optics, 17 empty bands): 34 s on 4 vCPUs (Intel Xeon).", "Together these used 6.7 vCPU-minutes."]}}